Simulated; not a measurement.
{"formula": "In3Sn", "space_group": "C2/m", "property": "plasma frequency and Fermi velocity", "method": {"name": "r²SCAN", "program": "The DFT code and BoltzTraP2 26.3.1", "known_error": "In our tests on 28 metals, its plasma frequencies missed the measured ones by 13% in the median and were mostly too high, most of all in the magnets Fe and FeSn, at 1.7 and 2.6 times the measured."}, "notes": ["BoltzTraP2 interpolated the bands from 11831 irreducible k-points. The sums over the Fermi surface are at 300 K, without spin–orbit coupling. The plasma frequency is Drude's, unscreened. All electrons are taken to have one mean free path λ, which isn't calculated. Correlations that make electrons heavier are left out.", "The remaining notes are on the crystal's structure and ground state.", "r²SCAN puts grey tin, the reference for Sn, about 0.1 eV per atom too far below white tin, the metal (against the real difference in Mehl et al., arXiv:2010.07168). So a metal's formation energy can be about 0.1 eV too high for each Sn atom, as our fit to measured intermetallics also finds, with a wide scatter. That changes its energy above the hull only where elemental Sn is a competing phase."], "structure": {"cell": {"a": 10.886, "b": 3.255, "c": 6.031, "beta": 95.2}, "sites": [["In", "2a", 0, 0, 0], ["In", "4i", 0.2491, 0, 0.7521], ["Sn", "2d", 0, 0.5, 0.5]], "relaxed_in": "r²SCAN", "starting_structure": "a calculated one from the Alexandria database"}, "values": {"plasma_frequency_eV": 9.22, "rms_fermi_velocity_1e5_m_per_s": 13.8, "resistivity_times_mean_free_path_1e-16_ohm_m2": 8.36, "lowest_plasma_frequency_eV": 8.85, "highest_plasma_frequency_eV": 9.51, "resistivity_times_mean_free_path_along_best_axis_1e-16_ohm_m2": 8.07, "resistivity_times_mean_free_path_along_worst_axis_1e-16_ohm_m2": 8.62}, "ground_state": {"method": "r²SCAN", "program": "dft", "energy_above_hull_meV_per_atom": 72, "magnetic_order": "none"}, "notes_on_the_results": {"notes": ["The plasma frequency is 9.51 eV at 5° from a, 9.28 at 5° from the normal to the ab plane and 8.85 along b, with a root mean square of 9.22. On their own k-mesh, these sums have 0.45 states per eV and atom at the Fermi level.", "The resistivity times λ is 8.07 × 10⁻¹⁶ Ω m² at 2° from [10−1], 8.40 at 26° from the normal to the ab plane and 8.62 along b, with a harmonic mean of 8.36."]}, "run_times": {"this_property": ["r²SCAN single point with band energies, 5 runs (4 atoms, 432 k-points): from 15 s to 18 s (both of those: bands at 320 k-points) on 4 vCPUs (AMD EPYC), summing to 81 s.", "r²SCAN single point with band energies, 8 runs (4 atoms, 432 k-points): from 9 s (bands at 531 k-points) to 16 s (bands at 2,957 k-points) on 16 vCPUs (AMD EPYC), summing to 1.7 min.", "BoltzTraP2, band interpolation and Boltzmann transport, 3 runs (4 atoms, 6 bands): from 9 s (208 irreducible k-points) to 17 s (1,429 irreducible k-points) on 4 vCPUs (AMD EPYC), summing to 35 s.", "BoltzTraP2, band interpolation and Boltzmann transport, 2 runs (4 atoms, 6 bands): 40 s (3,988 irreducible k-points) and 7.6 min (11,831 irreducible k-points) on 32 vCPUs.", "Together these used 5.0 vCPU-hours."]}}